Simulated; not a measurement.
{"formula": "V3SiC", "space_group": "Pnma", "property": "surface energy and work function", "of": {"face": "(1 0 0)", "termination": "V (out of VC), with V at 0.28 Å, C (out of VC) at 1.24 Å and Si at 1.74 Å beneath it as cut"}, "method": {"name": "r²SCAN on a slab", "program": "dft", "known_error": "In our r²SCAN tests, work functions were 0.2 eV too low on average and up to 0.7 (37 faces of 16 crystals), and five elements' mean surface energies within 21% of measurement; compounds' are untested."}, "notes": ["The surface stress is rough: in our test on one face of a metal, it went from 0.8 to 1.9 N/m with the mesh and the thickness.", "The cut isn't flat, but goes round some atoms.", "The cut breaks 35.7 V–Si (2.48 to 2.77 Å) and 23.8 V–V (2.65 to 2.82 Å) bonds per nm², for the two new faces together.", "The slab is bare and stoichiometric. A learned potential (PET-OMat) chose its cut and starting positions, from which r²SCAN relaxed it. A reconstruction may have been missed, and no other thickness was tried."], "values": {"surface_energy_J_per_m2": 3.45, "work_function_eV": 4.07, "tensile_surface_stress_averaged_over_directions_N_per_m": 1.7, "outer_atoms_move_out_from_slab_middle_A": {"V": 0.16}}, "structure": {"cell": {"a": 6.778, "b": 3.014, "c": 11.146}, "sites": [["V", "4c", 0.0246, 0.25, 0.1057], ["V", "4c", 0.161, 0.25, 0.5042], ["V", "4c", 0.2982, 0.25, 0.7906], ["Si", "4c", 0.4171, 0.25, 0.1742], ["C", "4c", 0.1567, 0.25, 0.945]], "relaxed_in": "r²SCAN", "starting_structure": "a guess, made by putting other elements into another crystal's structure, and relaxing or resizing it with learned potentials", "slab": {"atoms": 40, "thickness_A": 13.6, "surface_cell": {"a": 3.01, "b": 11.15, "gamma": 90.0}}}, "ground_state": {"method": "r²SCAN", "program": "dft", "energy_above_hull_meV_per_atom": 0, "magnetic_order": "none"}, "run_times": {"this_property": ["The learned potential PET-OMat, first guess at the structure, which DFT may not use (20 atoms): 10 s on 4 vCPUs (AMD EPYC).", "The learned potential PET-OMat, screening and relaxations of candidate slabs, 4 runs: from 49 s (at most 112 atoms, 1 face) to 3.5 min (at most 112 atoms, 12 faces) on 16 vCPUs (AMD EPYC), summing to 7.3 min.", "r²SCAN relaxation in a fixed cell, 3 runs (cell with vacuum): from 24 s (20 atoms, 72 k-points, 5 steps) to 61 s (60 atoms, 36 k-points, 6 steps) on 16 vCPUs (AMD EPYC), summing to 2.4 min.", "r²SCAN single point, 6 runs: from 23 s (20 atoms, 144 k-points, cell with vacuum) to 59 s (60 atoms, 72 k-points, cell with vacuum) on 16 vCPUs (AMD EPYC), summing to 3.4 min.", "Together these used 3.5 vCPU-hours.", "These runs were for 3 cuts of its faces together."]}}